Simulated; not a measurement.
{"guest": "Ta", "face": "Rh(211)", "about": "Ta in place of Rh, from the face inwards. That bears on whether it gathers at the face of a growing film of Rh, or is buried in it. The face was cut from the crystal with a = 3.81 Å. It has (111) terraces three atoms wide, between (100) steps. In r²SCAN+rVV10 a thinner clean slab has a lower magnetic state, which isn't used.", "method": "Plane-wave PAW DFT in VASP 6.6.1, with its usual datasets at 450 eV. rev-vdW-DF2 made the structures, from the proposals of the learned potential PET-MAD. RPBE, BEEF-vdW and r²SCAN+rVV10 are single points on those, with all lengths scaled to each one's own lattice. The face is an ideal one, in a small cell with no other defect, and energies are electronic unless they say otherwise. The slab is Rh56, 10.0 Å thick with its lowest 16 atoms held, in a cell of 0.71 nm² by 23.6 Å. Its k-mesh is 3×3 for structures and 4×4 shifted for energies, which are extrapolated from a Gaussian smearing of 0.2 eV, and have a dipole correction. The slab's runs have no spin, and each state was tested for a magnet from one start in rev-vdW-DF2. Against rev-vdW-DF2's, lengths are +1.2% in RPBE, +1.2% in BEEF-vdW, -0.3% in r²SCAN+rVV10. The guest is counted from solid Ta, and the atom that it replaces from solid Rh.", "search": "One Rh atom was replaced in each of 4 of its planes. At each site, PET-MAD relaxed 32 starts up to 1.5 Å off the site, and DFT the lowest one or two that stayed within 2.4 Å of it and left the other atoms on theirs. Any structure in which whole planes of the film had slid was set aside, even if lower, since these values are for the unfaulted film. The guest may be lower between the atoms, on top of the face, or where a neighbour has filled the site, none of which is sought here, and nor is any barrier.", "known_errors": ["Our check against measurements, mostly quoted ones, had only lone atoms in pure metals, with no halogen and only two on a lattice site. It added the interstitials' zero-point energies. For the deepest H's energy against the enthalpy of solution in the bulk, in 14 cases (H), rev-vdW-DF2 was off by a mean 0.11 eV (24% of their mean size), and by 21% in the changes between them, which met our mark. The first figure is 42% in RPBE, 52% in BEEF-vdW and 23% in r²SCAN+rVV10. For the face's state against the deepest, beside the enthalpy of segregation, in 15 cases (C, S, Si and H), rev-vdW-DF2 was off by a mean 0.29 eV (23% of their mean size), and by 56% in the changes between them, which missed our mark. The first figure is 25% in RPBE, 25% in BEEF-vdW and 30% in r²SCAN+rVV10. Those on a lattice site were off by 0.70 eV (50%) and 0.75 eV (79%), against measurements that we had marked beforehand as weak.", "In random samples, the differences between a case's states and tops moved by a mean 0.01 eV (1% of their mean size) and at most 0.10 eV, in 174 cases, with two more k-points each way in rev-vdW-DF2. Lone atoms' formation energies then moved by a mean 0.01 eV (1% of their mean size) and at most 0.14 eV, in 171 cases. The Bader charges' grid wasn't tested.", "Our DFT code, a second code with its own datasets, differed on the energies between states and tops by a mean 0.02 eV (1% of their mean size) and at most 0.14 eV, in 122 cases, and in r²SCAN+rVV10 by a mean 0.02 eV (1% of their mean size) and at most 0.15 eV, in 122 cases. It didn't repeat the formation energies.", "On lattice sites, a larger slab moved those differences in rev-vdW-DF2 by a mean 0.11 eV (13% of their mean size) and at most 0.53 eV, in 18 cases, and the formation energies by a mean 0.09 eV (5% of their mean size) and at most 0.59 eV, in 20 cases.", "Between the atoms, a larger slab moved those differences in rev-vdW-DF2 by a mean 0.08 eV (4% of their mean size) and at most 0.37 eV, in 9 cases, and the formation energies by a mean 0.05 eV (4% of their mean size) and at most 0.20 eV, in 9 cases.", "With three times the starts, on the same potential, 1 of 119 states and 1 of 15 tops were new or over 0.05 eV lower."], "sites": [{"site_under_the_outermost_atoms_Å": 0.0, "the_guest_lies": "in the site", "formation_energy_eV": {"rev-vdW-DF2": -1.4, "RPBE": -1.24, "BEEF-vdW": -1.18, "r²SCAN+rVV10": -1.48, "range": "0.30 eV, 23% of their mean size", "signs": "agree"}, "energy_over_that_at_4.5_Å_eV": {"rev-vdW-DF2": 0.47, "RPBE": 0.63, "BEEF-vdW": 0.71, "r²SCAN+rVV10": 0.47, "range": "0.24 eV, 42% of their mean size", "signs": "agree"}, "in_rev-vdW-DF2": {"move_off_the_site_Å": 0.07, "height_over_the_clean_face's_outermost_atoms_Å": -0.02, "nearest_neighbours_Å": {"Rh": [2.53, 2.57, 2.57, 2.68, 2.68, 2.68, 2.68]}, "bader_charge_e": 1.21, "largest_move_of_a_film_atom_Å": 0.08, "it_and_its_neighbours_Å": "Ta 0.00 0.00 -0.02; Rh 1.68 -1.37 -1.31; Rh 0.83 1.05 -2.21; Rh -0.86 -1.03 -2.21; Rh -2.56 0.39 -0.70; Rh -0.89 2.43 -0.70; Rh 1.64 2.12 0.04; Rh -1.75 -2.03 0.04"}}, {"site_under_the_outermost_atoms_Å": 0.7, "the_guest_lies": "in the site", "formation_energy_eV": {"rev-vdW-DF2": -1.97, "RPBE": -1.87, "BEEF-vdW": -1.82, "r²SCAN+rVV10": -2.09, "range": "0.27 eV, 14% of their mean size", "signs": "agree"}, "energy_over_that_at_4.5_Å_eV": {"rev-vdW-DF2": -0.09, "RPBE": 0.0, "BEEF-vdW": 0.06, "r²SCAN+rVV10": -0.14, "range": "0.20 eV, of values near zero", "signs": "differ"}, "in_rev-vdW-DF2": {"move_off_the_site_Å": 0.05, "height_over_the_clean_face's_outermost_atoms_Å": -0.7, "nearest_neighbours_Å": {"Rh": [2.6, 2.6, 2.63, 2.63, 2.65, 2.71, 2.71, 2.71, 2.71]}, "bader_charge_e": 1.35, "largest_move_of_a_film_atom_Å": 0.05, "it_and_its_neighbours_Å": "Ta 0.00 0.00 -0.70; Rh 2.48 -0.28 0.04; Rh 0.77 -2.37 0.04; Rh -0.89 -1.00 -2.96; Rh 0.80 1.07 -2.96; Rh 1.68 -1.37 -2.22; Rh -1.74 -2.07 -0.69; Rh 1.68 2.12 -0.69; Rh -0.90 2.46 -1.39; Rh -2.59 0.39 -1.38"}}, {"site_under_the_outermost_atoms_Å": 2.2, "the_guest_lies": "in the site", "formation_energy_eV": {"rev-vdW-DF2": -2.37, "RPBE": -2.36, "BEEF-vdW": -2.35, "r²SCAN+rVV10": -2.49, "range": "0.14 eV, 6% of their mean size", "signs": "agree"}, "energy_over_that_at_4.5_Å_eV": {"rev-vdW-DF2": -0.49, "RPBE": -0.49, "BEEF-vdW": -0.47, "r²SCAN+rVV10": -0.54, "range": "0.07 eV, 14% of their mean size", "signs": "agree"}, "in_rev-vdW-DF2": {"move_off_the_site_Å": 0.1, "height_over_the_clean_face's_outermost_atoms_Å": -2.14, "nearest_neighbours_Å": {"Rh": [2.58, 2.58, 2.65, 2.68, 2.68, 2.71, 2.71, 2.72, 2.73, 2.73, 2.76, 2.76]}, "bader_charge_e": 1.48, "largest_move_of_a_film_atom_Å": 0.06, "it_and_its_neighbours_Å": "Ta 0.00 0.00 -2.14; Rh -0.87 -1.04 0.05; Rh 0.85 1.06 0.05; Rh -1.70 1.39 -0.66; Rh -1.67 -2.10 -2.22; Rh 1.72 2.05 -2.22; Rh -2.55 0.35 -2.99; Rh -0.85 2.43 -2.99; Rh 1.71 -1.39 -3.73; Rh 0.88 -2.47 -1.39; Rh 2.60 -0.37 -1.39; Rh -0.84 -1.05 -4.55; Rh 0.86 1.03 -4.55"}}, {"site_under_the_outermost_atoms_Å": 4.5, "the_guest_lies": "in the site", "formation_energy_eV": {"rev-vdW-DF2": -1.87, "RPBE": -1.87, "BEEF-vdW": -1.88, "r²SCAN+rVV10": -1.95, "range": "0.08 eV, 4% of their mean size", "signs": "agree"}, "in_rev-vdW-DF2": {"move_off_the_site_Å": 0.02, "height_over_the_clean_face's_outermost_atoms_Å": -4.53, "nearest_neighbours_Å": {"Rh": [2.68, 2.68, 2.68, 2.68, 2.69, 2.69, 2.69, 2.69, 2.7, 2.7, 2.7, 2.7]}, "bader_charge_e": 1.44, "largest_move_of_a_film_atom_Å": 0.06, "it_and_its_neighbours_Å": "Ta 0.00 0.00 -4.53; Rh -0.83 -1.05 -6.86; Rh 0.86 1.02 -6.86; Rh -0.82 -1.05 -2.20; Rh 0.86 1.02 -2.20; Rh -2.55 0.34 -5.30; Rh -0.84 2.43 -5.30; Rh 1.71 -1.40 -6.06; Rh -1.71 1.39 -2.98; Rh 2.56 -0.35 -3.74; Rh 0.86 -2.44 -3.74; Rh 1.72 2.09 -4.53; Rh -1.70 -2.10 -4.53"}}], "run_times": ["rev-vdW-DF2 single points on a crystal at several volumes in VASP, 2 runs (1 atoms): 361 to 398 s each on 16 vCPUs (AMD EPYC).", "RPBE single points on a crystal at several volumes in VASP, 2 runs (1 atoms): 25 to 28 s each on 16 vCPUs (AMD EPYC, Intel Xeon).", "BEEF-vdW single points on a crystal at several volumes in VASP, 2 runs (1 atoms): 242 to 386 s each on 16 vCPUs (AMD EPYC, Intel Xeon).", "r²SCAN+rVV10 single points on a crystal at several volumes in VASP, 2 runs (1 atoms): 82 to 97 s each on 16 vCPUs (AMD EPYC).", "a search with the learned potential PET-MAD, 5 runs (56 atoms): 49 to 150 s each on 16 vCPUs (AMD EPYC, Intel Xeon).", "rev-vdW-DF2 relaxation of a slab in VASP, with the learned potential PET-MAD choosing the steps, 6 runs (56 atoms): 1,282 to 1,915 s each on 16 vCPUs (AMD EPYC).", "rev-vdW-DF2 single point on a slab in VASP, with Bader's charges by critic2, 5 runs (56 atoms): 820 to 1,723 s each on 16 vCPUs (AMD EPYC, Intel Xeon).", "RPBE, BEEF-vdW and r²SCAN+rVV10 single points on a slab in VASP, 5 runs (56 atoms): 3,254 to 7,304 s each on 16 vCPUs (AMD EPYC).", "rev-vdW-DF2 test for spin in VASP, 5 runs (56 atoms): 4,070 to 8,956 s each on 16 vCPUs (AMD EPYC, Intel Xeon)."]}